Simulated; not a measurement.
{"material": "amorphous SiO₂/largely crystalline HfO₂ with an oxide layer of 75% La and 25% Rb", "family": "dipole layers between amorphous silica and largely crystalline hafnia", "design": {"dopant": "Rb", "codopant": "La", "share": 75}, "added_cations_1e14_per_cm2": {"La": 5.44, "Rb": 1.81}, "method": "Learned potentials made this structure. NEP89 quenched the two films, and PET-MAD relaxed them, and then, with every mass set to 25 u, melted the middle of the stack at 5000 K, held it at 3200 K for 4.5 ps, cooled it to 1400 K in 9 ps and then to 100 K, and relaxed it. r²SCAN at 500 eV (PAW, Γ point, dipole correction) then relaxed it for up to 12 steps, towards 0.12 eV/Å. Atoms tagged 0 stayed where the potentials put them, and those tagged 2 moved as one body. The undoped stacks' and crystalline oxides' values were calculated beforehand in the DFT code, with the same PAW files. A threshold shift is the vacuum step of a blank, which is the same stack with a layer of HfO₂, less this stack's.", "check_against_measurements": "This method missed its check: for six elements, differences between mean shifts were 0.32 V off, where 0.25 was allowed and predicting no change gives 0.44. That supports a large change's direction, and not its size. The other quantities are unchecked. No measured shift was compared for Rb.", "limits": "There is no silicon channel, gate metal or fixed charge, and the layer was put at the interface by hand. The potentials have no explicit long-range electrostatics. PET-MAD's energies favour large dipoles more than r²SCAN's do, so it probably exaggerates differences between layers. The slab's free faces can set its gap. The melt's height is fixed by an assumed volume for each oxide, which the added thickness mostly repeats.", "note": "This is one small glass. Its step scatters from glass to glass by 0.6 to 1.2 V, depending on the layer, so only the mean of many is a prediction. A state's shares are as the DFT code divides it among the atoms, and another division would give other shares.", "zero_of_the_shifts": "The blank only adds HfO₂ to HfO₂, which should shift nothing, yet its vacuum step lies 0.26 ± 0.05 V from that of the stack with no layer, for an unknown cause. So the zero of these shifts is unsure by about that much, and those from the blank were mostly more negative than the measured ones.", "threshold_shift_of_all_cells_V": {"mean": -1.153, "standard_error": 0.085, "cells": 126, "mean_from_the_stack_with_no_layer": -0.885}, "r2SCAN": {"vacuum_step_hafnia_less_silica_eV": 0.221, "slab_gap_eV": 3.627, "highest_filled_state_shares": {"O": 0.95, "Si": 0.0, "Hf": 0.05, "La": 0.0, "Rb": 0.0}, "lowest_empty_state_shares": {"O": 0.65, "Si": 0.2, "Hf": 0.02, "La": 0.1, "Rb": 0.04}, "threshold_shift_V": -2.046, "largest_force_left_eV_per_angstrom": 0.1, "dopants": {"La": {"effective_coordination_number": 4.89, "oxygen_bond_angstrom": 2.386, "share_of_its_oxygens_on_Si": 0.46, "share_of_its_oxygens_on_Hf": 0.62}, "Rb": {"effective_coordination_number": 6.42, "oxygen_bond_angstrom": 2.986, "share_of_its_oxygens_on_Si": 0.71, "share_of_its_oxygens_on_Hf": 0.29}}, "Si_O_Si_bridges": 42, "oxygens_on_one_Si": 12, "O_O_bonds": 0}, "structure_from_the_learned_potentials": {"cell_angstrom": [10.5, 10.5, 29.0], "elements": "O Si O O O O O O Si Si O O O Si O O O Si O O Si O O O Si Si O Si Si Si Si O O O O O O Si Si O Si O Si O O O O O Si Si O O O Si O O O Si O O Si O Si O O Si Si O O O O O Hf O O O Hf O O O O O O O O O Hf O Hf O O O O O O O Hf O O O O O Hf O Hf O O O Hf O Hf Hf Hf O O O Hf O Hf Hf O O O Hf Hf O Hf O Hf O O Hf O O O Hf O Hf Hf Hf O Hf O O O O La Rb O La O La O O La O La O O O La Rb", "tags": "110000110001111101010001101100011000100010010101110001001001010101101000212111222211222212122122111221111212222212121111211221222122111112122111111111111111111111", "positions_angstrom": [[0.488, 4.385, 11.656], [0.782, 1.148, 9.204], [7.84, 9.416, 5.572], [8.157, 5.403, 7.362], [1.144, 0.239, 5.819], [3.814, 4.537, 5.56], [5.962, 8.824, 10.323], [6.456, 0.813, 9.723], [5.002, 1.686, 6.095], [2.759, 5.348, 6.522], [5.724, 2.92, 5.349], [9.922, 1.746, 15.71], [4.006, 10.112, 9.319], [9.643, 0.385, 16.579], [8.249, 4.255, 11.886], [5.224, 6.03, 9.941], [7.448, 3.324, 8.87], [9.544, 5.034, 11.295], [1.737, 1.59, 7.941], [2.986, 8.921, 11.631], [8.158, 5.497, 5.734], [0.932, 2.723, 5.621], [3.029, 6.828, 5.941], [9.372, 5.016, 9.668], [8.811, 7.826, 11.23], [9.995, 9.21, 8.625], [9.766, 8.483, 10.039], [1.173, 2.901, 11.501], [6.322, 9.556, 6.138], [4.019, 7.942, 6.557], [8.679, 4.283, 8.412], [5.315, 7.279, 12.346], [9.758, 6.592, 11.774], [1.177, 5.092, 6.421], [6.14, 9.698, 7.756], [0.122, 8.522, 5.576], [1.258, 1.997, 12.808], [4.744, 5.787, 8.419], [5.435, 4.437, 5.803], [9.903, 0.354, 8.674], [8.313, 3.486, 13.332], [5.652, 0.36, 5.478], [0.051, 3.935, 6.199], [8.283, 1.834, 13.116], [9.838, 3.474, 7.594], [5.151, 2.951, 10.181], [8.956, 8.503, 7.612], [1.662, 0.18, 10.166], [3.12, 10.22, 10.734], [6.143, 2.33, 9.059], [4.578, 7.365, 7.993], [5.369, 8.294, 5.725], [9.338, 4.465, 5.245], [5.94, 7.227, 10.896], [8.583, 6.984, 5.334], [2.973, 9.179, 6.466], [0.32, 2.328, 10.197], [1.333, 9.26, 6.423], [5.412, 1.902, 7.64], [4.507, 3.129, 12.885], [9.041, 8.372, 5.99], [7.081, 3.575, 14.406], [1.845, 1.586, 6.322], [7.534, 6.95, 10.695], [5.596, 4.886, 7.366], [4.098, 2.606, 11.445], [5.601, 9.953, 9.225], [3.397, 1.702, 5.912], [8.339, 8.983, 12.214], [3.217, 5.222, 8.105], [0.969, 8.95, 7.98], [6.674, 5.241, 5.105], [6.599, 7.767, 23.469], [6.597, 9.647, 19.528], [0.055, 6.028, 23.842], [1.448, 6.075, 19.74], [7.584, 1.554, 15.167], [1.688, 4.146, 17.921], [2.497, 9.525, 23.89], [5.302, 9.516, 23.839], [2.816, 4.269, 22.066], [0.096, 4.28, 21.879], [4.118, 9.545, 20.271], [6.799, 7.095, 18.433], [2.498, 6.019, 23.883], [8.072, 0.77, 22.078], [6.598, 0.768, 23.466], [7.744, 9.521, 23.895], [0.494, 4.295, 19.711], [0.102, 0.772, 21.882], [1.64, 0.687, 18.033], [0.048, 2.532, 23.833], [2.822, 0.77, 22.074], [7.162, 4.526, 18.817], [5.352, 7.762, 21.88], [8.074, 7.774, 22.084], [2.896, 9.63, 18.571], [1.549, 9.561, 20.053], [6.653, 2.3, 19.806], [5.345, 4.266, 21.873], [2.492, 2.524, 23.884], [4.273, 8.149, 18.118], [5.467, 0.692, 19.8], [9.58, 9.561, 20.326], [2.856, 2.438, 18.217], [0.104, 7.786, 21.89], [3.974, 0.931, 11.52], [8.068, 4.276, 22.072], [3.936, 6.019, 22.356], [7.739, 2.521, 23.884], [9.186, 6.024, 22.368], [1.348, 4.273, 23.462], [0.173, 7.765, 16.549], [5.351, 0.763, 21.878], [1.62, 8.076, 17.938], [5.301, 6.012, 23.834], [5.543, 7.941, 19.679], [9.435, 2.479, 20.228], [0.37, 7.863, 19.839], [8.463, 6.096, 18.342], [5.297, 2.52, 23.831], [9.261, 6.245, 16.427], [1.41, 6.451, 15.743], [1.354, 7.774, 23.472], [1.348, 0.773, 23.467], [1.462, 2.492, 19.826], [3.937, 9.52, 22.361], [7.744, 6.017, 23.893], [9.182, 2.525, 22.359], [4.561, 5.983, 20.058], [0.054, 9.532, 23.853], [3.932, 2.52, 22.354], [4.103, 2.537, 20.173], [9.434, 0.899, 18.13], [6.122, 0.573, 14.344], [8.159, 2.71, 18.576], [9.595, 4.18, 18.154], [6.594, 4.269, 23.461], [0.241, 0.719, 19.767], [9.19, 9.525, 22.373], [2.822, 7.772, 22.077], [5.386, 4.126, 19.696], [8.224, 10.338, 16.032], [9.394, 6.034, 20.181], [2.856, 2.438, 16.053], [7.107, 2.364, 16.9], [3.33, 7.516, 13.749], [6.183, 8.589, 16.076], [0.209, 9.751, 16.065], [1.88, 0.814, 14.746], [9.623, 4.059, 14.036], [0.181, 4.298, 15.924], [2.992, 9.308, 14.797], [4.184, 5.851, 15.419], [6.797, 0.147, 12.281], [4.398, 3.937, 17.939], [4.806, 3.727, 15.196], [4.217, 0.725, 18.201], [2.679, 3.202, 10.914], [9.614, 7.856, 18.279], [3.137, 6.083, 17.629], [1.743, 6.792, 10.098]]}, "structure_after_r2SCAN": {"cell_angstrom": [10.5, 10.5, 29.0], "elements": "O Si O O O O O O Si Si O O O Si O O O Si O O Si O O O Si Si O Si Si Si Si O O O O O O Si Si O Si O Si O O O O O Si Si O O O Si O O O Si O O Si O Si O O Si Si O O O O O Hf O O O Hf O O O O O O O O O Hf O Hf O O O O O O O Hf O O O O O Hf O Hf O O O Hf O Hf Hf Hf O O O Hf O Hf Hf O O O Hf Hf O Hf O Hf O O Hf O O O Hf O Hf Hf Hf O Hf O O O O La Rb O La O La O O La O La O O O La Rb", "tags": "110000110001111101010001101100011000100010010101110001001001010101101000212111222211222212122122111221111212222212121111211221222122111112122111111111111111111111", "positions_angstrom": [[0.617, 4.483, 11.477], [0.78, 1.151, 9.205], [7.84, 9.416, 5.572], [8.157, 5.403, 7.362], [1.144, 0.239, 5.819], [3.814, 4.537, 5.56], [5.965, 8.817, 10.294], [6.473, 0.811, 9.687], [5.002, 1.686, 6.095], [2.759, 5.348, 6.522], [5.724, 2.92, 5.349], [10.102, 1.785, 15.401], [4.01, 10.135, 9.288], [9.924, 0.399, 16.248], [8.319, 4.25, 11.746], [5.258, 6.031, 9.922], [7.448, 3.324, 8.87], [9.623, 5.059, 11.224], [1.737, 1.59, 7.941], [3.041, 8.964, 11.615], [8.158, 5.497, 5.734], [0.932, 2.723, 5.621], [3.029, 6.828, 5.941], [9.414, 5.07, 9.6], [8.849, 7.814, 11.206], [9.995, 9.21, 8.625], [9.806, 8.5, 10.042], [1.258, 2.977, 11.409], [6.322, 9.556, 6.138], [4.019, 7.942, 6.557], [8.679, 4.283, 8.412], [5.477, 7.23, 12.32], [9.793, 6.599, 11.754], [1.177, 5.092, 6.421], [6.14, 9.698, 7.756], [0.122, 8.522, 5.576], [1.413, 2.136, 12.74], [4.744, 5.787, 8.419], [5.435, 4.437, 5.803], [9.903, 0.354, 8.674], [8.508, 3.47, 13.175], [5.652, 0.36, 5.478], [0.051, 3.935, 6.199], [8.428, 1.833, 12.926], [9.838, 3.474, 7.594], [5.176, 2.978, 10.111], [8.956, 8.503, 7.612], [1.665, 0.177, 10.152], [3.137, 10.255, 10.708], [6.161, 2.326, 9.034], [4.578, 7.365, 7.993], [5.369, 8.294, 5.725], [9.338, 4.465, 5.245], [6.019, 7.217, 10.847], [8.583, 6.984, 5.334], [2.973, 9.179, 6.466], [0.334, 2.346, 10.178], [1.333, 9.26, 6.423], [5.412, 1.902, 7.64], [4.608, 3.198, 12.75], [9.041, 8.372, 5.99], [7.354, 3.579, 14.31], [1.845, 1.586, 6.322], [7.6, 6.976, 10.565], [5.596, 4.886, 7.366], [4.125, 2.645, 11.356], [5.6, 9.955, 9.217], [3.397, 1.702, 5.912], [8.368, 8.924, 12.228], [3.217, 5.222, 8.105], [0.969, 8.95, 7.98], [6.674, 5.241, 5.105], [7.087, 7.839, 23.041], [7.072, 9.754, 19.091], [0.544, 6.1, 23.414], [1.9, 6.151, 19.371], [7.79, 1.517, 15.014], [2.1, 4.24, 17.57], [2.985, 9.597, 23.461], [5.79, 9.588, 23.41], [3.304, 4.341, 21.637], [0.584, 4.352, 21.451], [4.588, 9.648, 19.818], [7.272, 7.164, 18.025], [2.986, 6.091, 23.455], [8.56, 0.842, 21.65], [7.086, 0.84, 23.037], [8.232, 9.593, 23.467], [0.911, 4.366, 19.308], [0.591, 0.844, 21.454], [2.064, 0.775, 17.56], [0.536, 2.604, 23.405], [3.31, 0.842, 21.646], [7.6, 4.586, 18.388], [5.841, 7.834, 21.452], [8.562, 7.846, 21.656], [3.378, 9.706, 18.068], [2.039, 9.642, 19.574], [7.126, 2.406, 19.526], [5.833, 4.338, 21.444], [2.98, 2.596, 23.456], [4.76, 8.232, 17.696], [5.931, 0.786, 19.358], [10.064, 9.619, 19.895], [3.274, 2.517, 17.877], [0.592, 7.858, 21.461], [3.98, 0.976, 11.469], [8.556, 4.348, 21.644], [4.424, 6.091, 21.928], [8.227, 2.593, 23.456], [9.674, 6.096, 21.94], [1.836, 4.345, 23.034], [0.59, 7.822, 16.134], [5.839, 0.835, 21.449], [2.051, 8.127, 17.507], [5.789, 6.084, 23.406], [6.037, 8.058, 19.253], [9.914, 2.574, 19.816], [0.837, 7.956, 19.413], [8.915, 6.141, 17.926], [5.785, 2.592, 23.403], [9.693, 6.297, 16.013], [1.775, 6.515, 15.211], [1.842, 7.846, 23.044], [1.837, 0.845, 23.039], [1.915, 2.551, 19.443], [4.426, 9.592, 21.933], [8.232, 6.089, 23.465], [9.67, 2.597, 21.931], [5.027, 6.063, 19.627], [0.542, 9.604, 23.425], [4.42, 2.592, 21.926], [4.562, 2.607, 19.752], [9.826, 0.921, 17.796], [6.262, 0.609, 14.202], [8.592, 2.767, 18.238], [10.02, 4.218, 17.719], [7.082, 4.341, 23.032], [0.714, 0.771, 19.349], [9.678, 9.597, 21.945], [3.311, 7.844, 21.649], [5.858, 4.192, 19.303], [8.501, 10.295, 15.769], [9.854, 6.066, 19.754], [3.147, 2.605, 15.72], [7.342, 2.271, 16.743], [3.533, 7.528, 13.748], [6.686, 8.279, 15.525], [0.507, 9.809, 15.697], [2.24, 0.837, 14.601], [9.845, 4.102, 13.744], [0.624, 4.314, 15.527], [3.299, 9.356, 14.894], [4.572, 5.991, 15.221], [6.903, 0.167, 12.179], [4.816, 4.008, 17.565], [5.106, 3.831, 15.001], [4.646, 0.834, 17.768], [2.741, 3.248, 10.761], [10.061, 7.899, 17.868], [3.562, 6.162, 17.452], [1.82, 6.847, 10.132]]}, "run_times": ["melt and quench of 2 cells with the learned potential PET-MAD, 64 runs (162 atoms): 1,971 to 5,144 s each on 4 vCPUs (AMD EPYC, Intel Xeon).", "r²SCAN relaxation, 126 runs (162 atoms): 99 to 1,410 s each on 16 vCPUs (AMD EPYC, Intel Xeon).", "HSE06 single point, 4 runs (162 atoms): 381 to 1,614 s each on 16 vCPUs (AMD EPYC, Intel Xeon)."]}